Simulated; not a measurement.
{"formula": "Mg3Pd4Si", "space_group": "I4/mmm", "property": "plasma frequency and Fermi velocity", "method": {"name": "r²SCAN", "program": "The DFT code and BoltzTraP2 26.3.1", "known_error": "In our tests on 28 metals, its plasma frequencies missed the measured ones by 13% in the median and were mostly too high, most of all in the magnets Fe and FeSn, at 1.7 and 2.6 times the measured."}, "notes": ["BoltzTraP2 interpolated the bands from 957 irreducible k-points. The sums over the Fermi surface are at 300 K, without spin–orbit coupling. The plasma frequency is Drude's, unscreened. All electrons are taken to have one mean free path λ, which isn't calculated. Correlations that make electrons heavier are left out."], "structure": {"cell": {"a": 4.312, "c": 12.956}, "sites": [["Mg", "2a", 0, 0, 0], ["Mg", "4e", 0, 0, 0.2503], ["Pd", "8g", 0, 0.5, 0.1151], ["Si", "2b", 0, 0, 0.5]], "relaxed_in": "r²SCAN", "starting_structure": "a calculated one from the Alexandria database"}, "values": {"plasma_frequency_eV": 6.5, "rms_fermi_velocity_1e5_m_per_s": 8.06, "resistivity_times_mean_free_path_1e-16_ohm_m2": 9.85, "lowest_plasma_frequency_eV": 6.39, "highest_plasma_frequency_eV": 6.72, "resistivity_times_mean_free_path_along_best_axis_1e-16_ohm_m2": 9.61, "resistivity_times_mean_free_path_along_worst_axis_1e-16_ohm_m2": 10.4}, "ground_state": {"method": "r²SCAN", "program": "dft", "energy_above_hull_meV_per_atom": 22, "magnetic_order": "none"}, "notes_on_the_results": {"notes": ["The plasma frequency is 6.39 eV in the ab plane and 6.72 along c, with a root mean square of 6.50. On their own k-mesh, these sums have 0.37 states per eV and atom at the Fermi level.", "The resistivity times λ is 9.61 × 10⁻¹⁶ Ω m² in the ab plane and 10.4 along c, with a harmonic mean of 9.85."]}, "run_times": {"this_property": ["r²SCAN single point with band energies, 2 runs (8 atoms, 400 k-points): 14 s (bands at 87 k-points) and 16 s (bands at 161 k-points) on 4 vCPUs (AMD EPYC).", "r²SCAN single point with band energies, 5 runs (8 atoms, 400 k-points): from 10 s (bands at 320 k-points) to 15 s (bands at 380 k-points) on 16 vCPUs (AMD EPYC), summing to 60 s.", "BoltzTraP2, band interpolation and Boltzmann transport, 4 runs (8 atoms, 5 bands): from 14 s (161 irreducible k-points) to 17 s (957 irreducible k-points) on 4 vCPUs (AMD EPYC), summing to 62 s.", "Together these used 22 vCPU-minutes."]}}